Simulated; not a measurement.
{"series": "Permittivity and gap: perovskite LaMO₃, as a (001) film at 0% biaxial strain", "what_changes": "M", "about": "These values are gathered from the members' own records, and the series may have further members that aren't given here. A pair of members is compared in the methods that have both. The methods disagree on it if two put it in opposite orders, each by more than any stated margin, and it's otherwise too close to tell if one is within that margin. Signs are counted likewise. A percentage is null where the mean size is within the margin. Agreement between methods doesn't show that they're right.", "quantities": [{"quantity": "1000 over the static permittivity normal to the film", "methods_and_checks": ["DFT in VASP at 0 K, in small ordered cells, from structures that the learned potential PET-MAD proposed. Each functional has its own relaxations. A ferroelectric cell's permittivity is that of one frozen domain. So a dopant or strain that makes it more polar can lower it here, and yet raise it at room temperature, by bringing the Curie point nearer. No such permittivity has a check against measurements. Of the checks against measurements that bear on such cells, r²SCAN+rVV10 passed 2 and missed 1, as the members' records say."], "members": [{"member": "Al", "note": "Its own record lists a doubt.", "r²SCAN+rVV10": 38.0, "PBEsol": 37.0, "LDA": 39.2}, {"member": "Lu", "r²SCAN+rVV10": 36.4, "PBEsol": 35.1, "LDA": 37.0}, {"member": "Sc", "r²SCAN+rVV10": 33.7, "PBEsol": 32.2, "LDA": 34.0}], "agreement": {"margin": 0.5, "all methods": {"on_each_member's_sign": {"agree": 3, "disagree": 0}, "on_each_pair's_order": {"agree": 3, "disagree": 0}}, "PBEsol against r²SCAN+rVV10": {"on_each_member's_sign": {"agree": 3, "disagree": 0}, "on_each_pair's_order": {"agree": 3, "disagree": 0}, "mean_difference": -1.27, "mean_absolute_difference_as_percent_of_the_mean_size": 3.5, "mean_absolute_difference_in_changes_between_members_as_percent_of_their_mean_size": 11.6}, "LDA against r²SCAN+rVV10": {"on_each_member's_sign": {"agree": 3, "disagree": 0}, "on_each_pair's_order": {"agree": 3, "disagree": 0}, "mean_difference": 0.7, "mean_absolute_difference_as_percent_of_the_mean_size": 1.9, "mean_absolute_difference_in_changes_between_members_as_percent_of_their_mean_size": 20.9}}}, {"quantity": "1000 over the mean static permittivity", "methods_and_checks": ["DFT in VASP at 0 K, in small ordered cells, from structures that the learned potential PET-MAD proposed. Each functional has its own relaxations. A ferroelectric cell's permittivity is that of one frozen domain. So a dopant or strain that makes it more polar can lower it here, and yet raise it at room temperature, by bringing the Curie point nearer. No such permittivity has a check against measurements. Of the checks against measurements that bear on such cells, r²SCAN+rVV10 passed 2 and missed 1, as the members' records say."], "members": [{"member": "Al", "note": "Its own record lists a doubt.", "r²SCAN+rVV10": 38.0, "PBEsol": 37.2, "LDA": 39.2}, {"member": "Lu", "r²SCAN+rVV10": 34.4, "PBEsol": 32.3, "LDA": 34.1}, {"member": "Sc", "r²SCAN+rVV10": 33.6, "PBEsol": 31.6, "LDA": 33.4}], "agreement": {"margin": 0.5, "all methods": {"on_each_member's_sign": {"agree": 3, "disagree": 0}, "on_each_pair's_order": {"agree": 3, "disagree": 0}}, "PBEsol against r²SCAN+rVV10": {"on_each_member's_sign": {"agree": 3, "disagree": 0}, "on_each_pair's_order": {"agree": 3, "disagree": 0}, "mean_difference": -1.63, "mean_absolute_difference_as_percent_of_the_mean_size": 4.6, "mean_absolute_difference_in_changes_between_members_as_percent_of_their_mean_size": 29.5}, "LDA against r²SCAN+rVV10": {"on_each_member's_sign": {"agree": 3, "disagree": 0}, "on_each_pair's_order": {"agree": 3, "disagree": 0}, "mean_difference": 0.233, "mean_absolute_difference_as_percent_of_the_mean_size": 1.6, "mean_absolute_difference_in_changes_between_members_as_percent_of_their_mean_size": 34.1}}}, {"quantity": "the permittivity between fields of ±1 MV/cm normal to the film", "methods_and_checks": ["DFT in VASP at 0 K, in small ordered cells, from structures that the learned potential PET-MAD proposed. Each functional has its own relaxations. For such cells it has no check against measurements."], "members": [{"member": "Al", "note": "Its own record lists a doubt.", "r²SCAN+rVV10": 26.3, "PBEsol": 27.0, "LDA": 25.6}, {"member": "Lu", "r²SCAN+rVV10": 27.7, "PBEsol": 28.6, "LDA": 27.2}, {"member": "Sc", "r²SCAN+rVV10": 29.5, "PBEsol": 31.2, "LDA": 29.5}], "agreement": {"margin": 0.9, "all methods": {"on_each_member's_sign": {"agree": 3, "disagree": 0}, "on_each_pair's_order": {"agree": 3, "disagree": 0}}, "PBEsol against r²SCAN+rVV10": {"on_each_member's_sign": {"agree": 3, "disagree": 0}, "on_each_pair's_order": {"agree": 3, "disagree": 0}, "mean_difference": 1.1, "mean_absolute_difference_as_percent_of_the_mean_size": 4.0, "mean_absolute_difference_in_changes_between_members_as_percent_of_their_mean_size": 31.3}, "LDA against r²SCAN+rVV10": {"on_each_member's_sign": {"agree": 3, "disagree": 0}, "on_each_pair's_order": {"agree": 3, "disagree": 0}, "mean_difference": -0.4, "mean_absolute_difference_as_percent_of_the_mean_size": 1.4, "mean_absolute_difference_in_changes_between_members_as_percent_of_their_mean_size": 21.9}}}, {"quantity": "the gap, in eV", "methods_and_checks": ["DFT in VASP at 0 K, in small ordered cells, from structures that the learned potential PET-MAD proposed. Each functional has its own relaxations, but for the hybrids and any G₀W₀, which are on the r²SCAN+rVV10 structures. Of the checks against measurements that bear on such cells, HSE06 passed 1 and missed none, as the members' records say."], "members": [{"member": "Al", "note": "Its own record lists a doubt.", "r²SCAN+rVV10": 4.31, "PBEsol": 3.76, "LDA": 3.75, "HSE06": 5.29, "dielectric-dependent hybrid": 5.66}, {"member": "Lu", "r²SCAN+rVV10": 5.12, "PBEsol": 4.51, "LDA": 4.44, "HSE06": 6.59, "dielectric-dependent hybrid": 6.97}, {"member": "Sc", "r²SCAN+rVV10": 4.51, "PBEsol": 3.93, "LDA": 3.89, "HSE06": 5.87, "dielectric-dependent hybrid": 6.07}], "agreement": {"margin": 0.02, "all methods": {"on_each_member's_sign": {"agree": 3, "disagree": 0}, "on_each_pair's_order": {"agree": 3, "disagree": 0}}, "PBEsol against r²SCAN+rVV10": {"on_each_member's_sign": {"agree": 3, "disagree": 0}, "on_each_pair's_order": {"agree": 3, "disagree": 0}, "mean_difference": -0.58, "mean_absolute_difference_as_percent_of_the_mean_size": 12.5, "mean_absolute_difference_in_changes_between_members_as_percent_of_their_mean_size": 7.4}, "LDA against r²SCAN+rVV10": {"on_each_member's_sign": {"agree": 3, "disagree": 0}, "on_each_pair's_order": {"agree": 3, "disagree": 0}, "mean_difference": -0.62, "mean_absolute_difference_as_percent_of_the_mean_size": 13.3, "mean_absolute_difference_in_changes_between_members_as_percent_of_their_mean_size": 14.8}, "HSE06 against r²SCAN+rVV10": {"on_each_member's_sign": {"agree": 3, "disagree": 0}, "on_each_pair's_order": {"agree": 3, "disagree": 0}, "mean_difference": 1.27, "mean_absolute_difference_as_percent_of_the_mean_size": 27.3, "mean_absolute_difference_in_changes_between_members_as_percent_of_their_mean_size": 60.5}, "dielectric-dependent hybrid against r²SCAN+rVV10": {"on_each_member's_sign": {"agree": 3, "disagree": 0}, "on_each_pair's_order": {"agree": 3, "disagree": 0}, "mean_difference": 1.59, "mean_absolute_difference_as_percent_of_the_mean_size": 34.1, "mean_absolute_difference_in_changes_between_members_as_percent_of_their_mean_size": 61.7}}}]}